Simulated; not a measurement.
{"material": "amorphous Sc₀.₆B₀.₄O₁.₅ on GaN", "family": "amorphous insulators on GaN and silicon carbide", "design": {"channel": "GaN", "host": "Sc", "guest": "B", "share": 0.4, "nitrogen": 0}, "what": "one cell of amorphous Sc₀.₆B₀.₄O₁.₅", "formula": "Sc28B18O69", "method": "Quenched from the melt with the learned potential PET-MAD, which also gave the vibrations, and relaxed with its cell in r²SCAN (our DFT code). The gap with vibrations is from one snapshot, so its difference from the gap at rest is noisy. A gap is at Γ. It passes over one filled level for every 20 anions, and up to as many empty ones that are spread over fewer than ten atoms. The optical permittivity is from r²SCAN in VASP.", "check_against_measurements": {"summary": "Barriers for holes were compared with 18 photoemission values from three groups, mostly of simple oxides on GaN. A change of insulator within one group's values was 0.63 eV off, against 1.03 eV for predicting no change, but among the metal oxides alone it was hardly better than predicting no change. Barriers for electrons failed the same check (1.6 eV off, no better than no change), and oxynitrides, the interface's own dipole and the other properties are unchecked.", "properties": {"barrier for holes": {"bar": "missed, with an error in a change of 0.63 eV, where 0.5 was allowed and predicting no change gives 1.03", "least_change_taken_as_resolved": "0.65 eV"}}, "failed": {"barrier for electrons": "an error in a change of 1.63 eV, against a bar of 0.50 and 1.60 for predicting no change"}}, "known_limit": "Against 12 measured cases on GaN and SiC, ten of this method's conduction edges were within about 0.8 eV, as often high as low. MgO's was about 3 eV too low, and that of an oxide of Al and Ti 1.5 eV too high. So a change in the barrier for electrons between insulators was no better than predicting none.", "caveats": ["By our own rule, a cell is partly crystallised if its cations' strongest Bragg peak is over half a perfect crystal's. Glassy ones have 0.15 to 0.4 of it, and some lie between.", "The hybrid's gaps of these glasses can miss those of real films by about 2 eV either way. Silica's is 9.9 eV against a measured 8.9 (Afanas'ev and Stesmans, 2000), and MgO's barriers on GaN are 2.3 eV for holes and 0.1 for electrons, against a measured 1.2 and 2.8 (Supardan and colleagues, 2019)."], "quench_ps": 14.4, "partly_crystallised": false, "density_g_cm3": 2.89, "optical_permittivity_zz": 3.253, "gap_ev": {"r2scan": 4.403, "hse06": 5.7, "dielectric_dependent_pbe0": 7.094, "dielectric_dependent_pbe0_with_vibrations": 6.694}, "cations": {"B": {"anions_around": 3.0, "median_bond_angstrom": 1.375}, "Sc": {"anions_around": 5.786, "median_bond_angstrom": 2.113}}, "largest_force_left_ev_angstrom": 0.135, "structure_from_learned_potential": {"lattice_angstrom": [[11.458, 0.0, 0.0], [0.0, 11.458, 0.0], [0.0, 0.0, 11.458]], "sites_fractional": [["Sc", 0.844, 0.3754, 0.3719], ["B", 0.4212, 0.59, 0.9197], ["B", 0.2616, 0.2932, 0.1077], ["B", 0.2645, 0.3864, 0.5022], ["Sc", 0.4032, 0.1697, 0.5648], ["O", 0.7868, 0.5331, 0.3204], ["O", 0.309, 0.4386, 0.6038], ["O", 0.6957, 0.5312, 0.6912], ["Sc", 0.3035, 0.059, 0.0583], ["Sc", 0.1517, 0.9557, 0.6069], ["O", 0.9013, 0.9745, 0.1615], ["O", 0.2165, 0.9674, 0.4378], ["B", 0.9373, 0.0046, 0.2783], ["O", 0.2537, 0.2666, 0.4921], ["O", 0.7505, 0.0162, 0.8351], ["O", 0.3261, 0.0917, 0.2315], ["O", 0.5621, 0.3587, 0.89], ["O", 0.8395, 0.71, 0.424], ["O", 0.2306, 0.6145, 0.1351], ["B", 0.7719, 0.2484, 0.56], ["O", 0.0592, 0.4292, 0.126], ["Sc", 0.8461, 0.0536, 0.9866], ["B", 0.3384, 0.3754, 0.7015], ["B", 0.8278, 0.5914, 0.4142], ["O", 0.6806, 0.7219, 0.1509], ["O", 0.8915, 0.44, 0.7714], ["Sc", 0.8755, 0.6003, 0.6863], ["O", 0.0534, 0.5822, 0.6584], ["O", 0.4242, 0.2915, 0.6954], ["B", 0.5602, 0.4379, 0.9819], ["O", 0.8819, 0.475, 0.0319], ["Sc", 0.0145, 0.2525, 0.2026], ["Sc", 0.8874, 0.1026, 0.7008], ["O", 0.0424, 0.085, 0.6144], ["O", 0.8896, 0.237, 0.5646], ["O", 0.6764, 0.891, 0.0282], ["O", 0.0496, 0.5918, 0.342], ["Sc", 0.0741, 0.8867, 0.9029], ["O", 0.6023, 0.8541, 0.7895], ["Sc", 0.7922, 0.3093, 0.0572], ["O", 0.843, 0.3023, 0.2183], ["Sc", 0.3231, 0.9286, 0.2974], ["O", 0.2256, 0.4661, 0.4224], ["Sc", 0.4076, 0.24, 0.2529], ["Sc", 0.1699, 0.5032, 0.2504], ["O", 0.9289, 0.7607, 0.1601], ["O", 0.5023, 0.7845, 0.0764], ["O", 0.3193, 0.649, 0.9463], ["O", 0.0797, 0.8234, 0.4949], ["Sc", 0.7489, 0.5965, 0.0652], ["Sc", 0.0908, 0.157, 0.9351], ["O", 0.4657, 0.8933, 0.3823], ["O", 0.1323, 0.7203, 0.9797], ["O", 0.2688, 0.3529, 0.2119], ["O", 0.9433, 0.1912, 0.0444], ["O", 0.904, 0.8781, 0.9886], ["Sc", 0.6156, 0.6754, 0.753], ["Sc", 0.0662, 0.2268, 0.5055], ["O", 0.4074, 0.9164, 0.9417], ["O", 0.027, 0.3021, 0.8421], ["O", 0.5767, 0.1827, 0.2134], ["O", 0.5015, 0.1001, 0.0369], ["O", 0.656, 0.439, 0.0546], ["O", 0.9127, 0.9228, 0.3602], ["O", 0.6114, 0.8493, 0.5337], ["Sc", 0.7846, 0.8198, 0.8571], ["O", 0.818, 0.2813, 0.8731], ["O", 0.7214, 0.2676, 0.452], ["B", 0.5727, 0.9006, 0.4294], ["Sc", 0.3323, 0.9925, 0.7939], ["B", 0.1479, 0.8727, 0.4109], ["O", 0.4698, 0.5133, 0.0008], ["O", 0.9942, 0.1053, 0.2981], ["O", 0.7961, 0.9969, 0.6014], ["O", 0.3052, 0.0434, 0.6332], ["O", 0.664, 0.962, 0.3733], ["O", 0.276, 0.1324, 0.8831], ["B", 0.5924, 0.143, 0.1022], ["Sc", 0.4181, 0.2394, 0.8722], ["B", 0.9093, 0.8628, 0.1097], ["Sc", 0.5823, 0.9901, 0.914], ["O", 0.4961, 0.0839, 0.7909], ["O", 0.2791, 0.3864, 0.8034], ["O", 0.7936, 0.7531, 0.695], ["Sc", 0.0616, 0.5092, 0.4997], ["O", 0.5527, 0.0816, 0.5464], ["O", 0.1827, 0.8961, 0.7694], ["O", 0.4732, 0.6093, 0.8168], ["O", 0.4673, 0.2315, 0.4077], ["O", 0.9686, 0.7072, 0.8549], ["O", 0.7151, 0.6656, 0.9087], ["O", 0.8742, 0.5212, 0.5059], ["B", 0.2333, 0.6564, 0.028], ["B", 0.0471, 0.6541, 0.9223], ["B", 0.0006, 0.4777, 0.037], ["Sc", 0.7879, 0.8726, 0.4792], ["O", 0.3306, 0.8872, 0.125], ["O", 0.0824, 0.3646, 0.6052], ["O", 0.3641, 0.2729, 0.051], ["O", 0.0185, 0.34, 0.3701], ["O", 0.1663, 0.2243, 0.0858], ["O", 0.1567, 0.8306, 0.2998], ["O", 0.9784, 0.0457, 0.8505], ["B", 0.9143, 0.3405, 0.8321], ["B", 0.4133, 0.8567, 0.0465], ["O", 0.1439, 0.998, 0.0096], ["O", 0.0596, 0.5324, 0.9401], ["B", 0.6222, 0.8006, 0.0871], ["Sc", 0.1078, 0.4441, 0.7544], ["Sc", 0.9928, 0.7519, 0.3244], ["Sc", 0.6975, 0.3792, 0.7655], ["Sc", 0.6312, 0.9853, 0.6666], ["Sc", 0.6141, 0.1384, 0.3931], ["O", 0.7122, 0.2394, 0.6625], ["O", 0.7001, 0.1493, 0.0481]]}, "structure_after_r2scan": {"lattice_angstrom": [[11.354, 0.053, 0.086], [0.053, 11.323, 0.022], [0.086, 0.022, 11.432]], "sites_fractional": [["Sc", 0.8492, 0.3832, 0.3669], ["B", 0.3966, 0.5806, 0.9595], ["B", 0.2616, 0.2759, 0.1106], ["B", 0.2726, 0.4064, 0.4746], ["Sc", 0.4656, 0.1396, 0.6212], ["O", 0.7919, 0.5458, 0.2972], ["O", 0.3486, 0.4359, 0.5625], ["O", 0.6544, 0.5336, 0.6969], ["Sc", 0.3012, 0.0565, 0.0801], ["Sc", 0.1782, 0.9616, 0.5871], ["O", 0.9765, 0.0074, 0.1814], ["O", 0.2851, 0.8741, 0.473], ["B", 0.0165, 0.0124, 0.2973], ["O", 0.2564, 0.2896, 0.4413], ["O", 0.7297, 0.9921, 0.8252], ["O", 0.3118, 0.0701, 0.2592], ["O", 0.5497, 0.3657, 0.9118], ["O", 0.8719, 0.7237, 0.3867], ["O", 0.1545, 0.63, 0.1505], ["B", 0.7774, 0.2599, 0.5483], ["O", 0.054, 0.4084, 0.1002], ["Sc", 0.8184, 0.0878, 0.9437], ["B", 0.3664, 0.3929, 0.6718], ["B", 0.8418, 0.6076, 0.3878], ["O", 0.6594, 0.7351, 0.1684], ["O", 0.8391, 0.4375, 0.7689], ["Sc", 0.8323, 0.591, 0.6733], ["O", 0.0168, 0.5829, 0.6783], ["O", 0.4647, 0.3204, 0.6944], ["B", 0.5411, 0.4332, 0.0112], ["O", 0.8636, 0.4757, 0.0479], ["Sc", 0.0017, 0.233, 0.1925], ["Sc", 0.9137, 0.1079, 0.6617], ["O", 0.0699, 0.1017, 0.5841], ["O", 0.8976, 0.2514, 0.5276], ["O", 0.6567, 0.8826, 0.0172], ["O", 0.0267, 0.5753, 0.3347], ["Sc", 0.0543, 0.9031, 0.8835], ["O", 0.5573, 0.8501, 0.7764], ["Sc", 0.7699, 0.3095, 0.0702], ["O", 0.8294, 0.2856, 0.2281], ["Sc", 0.3566, 0.902, 0.3044], ["O", 0.2242, 0.4966, 0.4116], ["Sc", 0.3759, 0.2216, 0.3125], ["Sc", 0.1437, 0.475, 0.2494], ["O", 0.9443, 0.798, 0.1552], ["O", 0.483, 0.7782, 0.0706], ["O", 0.2942, 0.6399, 0.988], ["O", 0.1258, 0.7362, 0.4975], ["Sc", 0.7299, 0.5896, 0.1136], ["Sc", 0.0797, 0.1739, 0.9279], ["O", 0.5207, 0.9147, 0.3548], ["O", 0.1161, 0.7373, 0.9767], ["O", 0.2721, 0.343, 0.2079], ["O", 0.9282, 0.1985, 0.035], ["O", 0.8974, 0.9332, 0.0058], ["Sc", 0.5921, 0.6712, 0.7943], ["Sc", 0.0812, 0.2451, 0.4752], ["O", 0.3823, 0.915, 0.9386], ["O", 0.9978, 0.3151, 0.8285], ["O", 0.5509, 0.1787, 0.2302], ["O", 0.4906, 0.0589, 0.0687], ["O", 0.6341, 0.4375, 0.0872], ["O", 0.0116, 0.9161, 0.3677], ["O", 0.6693, 0.831, 0.4884], ["Sc", 0.7804, 0.8094, 0.8971], ["O", 0.7906, 0.2759, 0.8811], ["O", 0.7115, 0.2832, 0.4509], ["B", 0.6292, 0.9015, 0.3989], ["Sc", 0.2915, 0.0193, 0.8119], ["B", 0.2126, 0.7861, 0.4327], ["O", 0.4405, 0.4977, 0.0372], ["O", 0.0509, 0.1207, 0.3306], ["O", 0.8502, 0.9646, 0.5962], ["O", 0.3177, 0.0474, 0.6381], ["O", 0.7182, 0.9801, 0.3541], ["O", 0.2342, 0.1877, 0.8415], ["B", 0.5718, 0.1286, 0.1208], ["Sc", 0.3868, 0.2743, 0.8641], ["B", 0.9364, 0.9086, 0.1179], ["Sc", 0.5555, 0.982, 0.9003], ["O", 0.4596, 0.1129, 0.814], ["O", 0.2878, 0.4099, 0.7628], ["O", 0.7609, 0.7488, 0.7234], ["Sc", 0.0699, 0.5606, 0.5063], ["O", 0.605, 0.0518, 0.5688], ["O", 0.1617, 0.908, 0.7488], ["O", 0.4492, 0.6023, 0.857], ["O", 0.4677, 0.1915, 0.4514], ["O", 0.9467, 0.7381, 0.872], ["O", 0.6993, 0.6594, 0.9422], ["O", 0.8614, 0.541, 0.4927], ["B", 0.1941, 0.6655, 0.0462], ["B", 0.0252, 0.6721, 0.9302], ["B", 0.9831, 0.4768, 0.0343], ["Sc", 0.8434, 0.8865, 0.4412], ["O", 0.3127, 0.8808, 0.128], ["O", 0.098, 0.3908, 0.5827], ["O", 0.3562, 0.2481, 0.0414], ["O", 0.0246, 0.3476, 0.3346], ["O", 0.1646, 0.2029, 0.0947], ["O", 0.2236, 0.7711, 0.3147], ["O", 0.9677, 0.0666, 0.8285], ["B", 0.8792, 0.3426, 0.8288], ["B", 0.3919, 0.8519, 0.0415], ["O", 0.1619, 0.0089, 0.9642], ["O", 0.0309, 0.5497, 0.9427], ["B", 0.6027, 0.7992, 0.0872], ["Sc", 0.0994, 0.443, 0.7431], ["Sc", 0.0454, 0.7387, 0.2851], ["Sc", 0.6577, 0.3732, 0.7603], ["Sc", 0.6788, 0.9112, 0.6572], ["Sc", 0.6216, 0.1335, 0.3967], ["O", 0.7368, 0.2402, 0.6582], ["O", 0.6763, 0.1498, 0.0568]]}, "run_times": ["r²SCAN and HSE06 on the channel's crystal in our DFT code (4 atoms): 11 s on 16 vCPUs (Intel Xeon).", "melt, quench and vibrations of the glass with PET-MAD, 6 runs (115 atoms): 1,455 to 3,035 s each on 4 vCPUs (AMD EPYC, Intel Xeon).", "r²SCAN relaxation of the glass in our DFT code, 6 runs (115 atoms): 181 to 1,124 s each on 16 vCPUs (AMD EPYC, Intel Xeon).", "levels of the glass in our DFT code, once with HSE06 and twice with dielectric-dependent PBE0, 6 runs (115 atoms): 339 to 747 s each on 16 vCPUs (AMD EPYC, Intel Xeon).", "melt and quench of the insulator on the channel with PET-MAD, 10 runs (302 atoms): 718 to 1,752 s each on 16 vCPUs (AMD EPYC, Intel Xeon).", "r²SCAN relaxation of the stack in our DFT code, 10 runs (392 atoms): 630 to 1,550 s each on 16 vCPUs (Intel Xeon)."]}